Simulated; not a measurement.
{"formula": "CoRh6Ir5", "space_group": "Immm", "property": "electric field gradients and quadrupole couplings", "method": {"name": "r²SCAN", "program": "dft", "known_error": "These runs use the DFT code's usual PAW data, as the ground state did."}, "notes": ["The gradients are for atoms at rest. Vzz is the tensor's principal value of largest size. A coupling is the size of eQVzz/h, for the isotope's tabulated quadrupole moment Q (Stone, IAEA, INDC(NDS)-0833, 2021). A site's number counts its element's sites in the structure's order.", "Spin–orbit coupling is left out, which can move the gradients at and beside Ir. In our tests it moved some heavy elements' by next to nothing, and Bi's in Bi₂Se₃ by over half.", "The gradients are those of the magnetic state, whose order, uneven filling of the orbitals or slight distortion can give a site a gradient or an asymmetry that the structure's symmetry forbids. Where it makes a site's atoms differ, the largest is given. An NQR line leaves out the hyperfine field of that order, which would split it.", "The remaining notes are on the crystal's structure and ground state.", "r²SCAN puts the magnetic metals Cr, Fe and Co too low in energy beside many of their compounds, so one that has been made can seem unstable, most of all where that element is among its competing phases.", "r²SCAN can give a metal moments that are too large, or that the real one lacks, and can choose the wrong order."], "caution": "Some of these results are doubtful; see the notes after them.", "structure": {"cell": {"a": 3.794, "b": 7.633, "c": 11.381}, "sites": [["Co", "2a", 0, 0, 0], ["Rh", "4h", 0, 0.2514, 0.5], ["Rh", "8l", 0, 0.2485, 0.1653], ["Ir", "2d", 0.5, 0, 0.5], ["Ir", "4i", 0, 0, 0.3312], ["Ir", "4j", 0.5, 0, 0.1647]], "relaxed_in": "r²SCAN", "starting_structure": "a calculated one from the Alexandria database"}, "values": {"sites": {"Co": {"Vzz_1e21_V_per_m2": -2.07, "asymmetry": 0.19, "isotope": "59Co", "quadrupole_coupling_size_MHz": 21.0, "highest_NQR_line_MHz": 4.49}, "Rh1": {"Vzz_1e21_V_per_m2": -1.12, "asymmetry": 0.16}, "Rh2": {"Vzz_1e21_V_per_m2": 0.81, "asymmetry": 0.48}, "Ir1": {"Vzz_1e21_V_per_m2": -3.57, "asymmetry": 0.0, "Vzz_axis": "along c", "isotope": "191Ir", "quadrupole_coupling_size_MHz": 70.4, "highest_NQR_line_MHz": 35.2}, "Ir2": {"Vzz_1e21_V_per_m2": -2.02, "asymmetry": 0.71, "Vzz_axis": "along c", "isotope": "191Ir", "quadrupole_coupling_size_MHz": 39.9, "highest_NQR_line_MHz": 21.6}, "Ir3": {"Vzz_1e21_V_per_m2": 2.19, "asymmetry": 0.47, "Vzz_axis": "along c", "isotope": "191Ir", "quadrupole_coupling_size_MHz": 43.3, "highest_NQR_line_MHz": 22.4}}}, "ground_state": {"method": "r²SCAN", "program": "dft", "energy_above_hull_meV_per_atom": 25, "magnetic_order": "antiferromagnetic"}, "notes_on_the_results": {"notes": ["At Ir1, a coarser mesh of k-points changes the gradient by 7%.", "By Löwdin's projections in the DFT code, Ir1's d orbitals hold 7.82 electrons, and dxy + dx²−y² − (dxz + dyz)/2 − dz² is −0.01, with z along the axis of Vzz; Ir2's d orbitals hold 7.85 electrons, and dxy + dx²−y² − (dxz + dyz)/2 − dz² is +0.02, with z along the axis of Vzz; Ir3's d orbitals hold 7.86 electrons, and dxy + dx²−y² − (dxz + dyz)/2 − dz² is 0.00, with z along the axis of Vzz. These counts move charge from anions to cations, so they compare only between sites with like neighbours, and to about 0.03 electron. A positive imbalance makes Vzz more positive, but uneven p orbitals, which aren't counted, often outweigh it.", "The gradient at Ir1, Ir2 and Ir3 is less sure than the known error says.", "At Co, Rh1 and Rh2, a coarser mesh of k-points may change the gradient by up to a quarter, or by 0.04 × 10²¹ V/m² where it is small."]}, "run_times": {"this_property": ["r²SCAN single point with electric field gradients (24 atoms, 576 k-points, spin-polarised): 5.5 min on 16 vCPUs (Intel Xeon).", "r²SCAN single point with electric field gradients on a coarser k-mesh as a check (24 atoms, 270 k-points, spin-polarised): 65 s on 16 vCPUs (Intel Xeon).", "r²SCAN single point (24 atoms, 270 k-points, spin-polarised): 2.9 min on 16 vCPUs (Intel Xeon).", "Together these used 2.5 vCPU-hours."]}}